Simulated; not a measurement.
{"formula": "Na3Bi", "space_group": "P6_3/mmc", "property": "Seebeck coefficient against doping and temperature", "of": {"carriers": "electrons"}, "method": {"name": "Boltzmann equation at a constant relaxation time, on r²SCAN's bands with spin–orbit coupling and without rVV10", "program": "The DFT code and BoltzTraP2 26.3.1", "known_error": "In our tests on six undoped semimetals at 300 K, it had the wrong sign in four, and missed the measured coefficients by 9 to 177 μV/K. In later tests with the DFT code on ScAs and WSi₂, whose bands overlap by over 1 eV, it had the right signs, and missed their small coefficients by up to 7 μV/K. In our tests on 18 doped crystals with gaps under 1 eV in r²SCAN, it missed 76 measured coefficients by 24 μV/K in the median, and nine in ten by under 100. Our checks add no k-points between the lines that a note describes, so a value can occasionally be off by several times what they show, above all where many bands cross near an edge, as in a supercell."}, "notes": ["The undoped values hang on the gap, and the coefficient above all on the assumption that electrons and holes have the same relaxation time.", "Each mass is that of one parabolic band with as many electrons and the same conductivity or Seebeck coefficient. Those are of the electrons alone, and count the undoped crystal's own among them.", "The values without an axis are for grains of all orientations side by side.", "While one sign of carrier conducts, the coefficient depends on how the relaxation time changes with energy, and not on its length. The second set of values has scattering in proportion to the density of states, which in doped crystals missed measurements by more, nearly always falling short, and sometimes had the wrong sign.", "Doping only moves the Fermi level in the static crystal's bands, which is crude at 10²¹ per cm³. Phonon drag and polarons are left out, and whether the crystal can be so doped or so heated isn't calculated.", "The remaining notes are on the crystal's structure and ground state.", "Without spin–orbit coupling, the gap in r²SCAN+rVV10 of a compound of Pb, Bi or Po can be far wider than the real one, as it is in PbTe and Bi₂Te₃.", "With spin–orbit coupling a gap in r²SCAN+rVV10 is usually too narrow, so it needn't be nearer the real one than the gap without."], "caution": "Some of these results are doubtful; see the notes after them.", "values": {"net_doping_per_cm3": [1e+18, 1e+19, 1e+20, 1e+21], "seebeck_coefficient_microvolt_per_K": {"300 K": [-66, -51, null, null], "600 K": [-60, -84, null, null], "900 K": [-61, -81, null, null]}, "seebeck_coefficient_with_scattering_by_density_of_states_microvolt_per_K": {"300 K": [-63, -10, null, null], "600 K": [-54, -28, null, null], "900 K": [-49, -38, null, null]}, "seebeck_coefficient_by_axis_microvolt_per_K": {"a": {"300 K": [-56, -48, null, null], "600 K": [-44, -77, null, null], "900 K": [-43, -68, null, null]}, "c": {"300 K": [-102, -59, null, null], "600 K": [-106, -103, null, null], "900 K": [-106, -112, null, null]}}, "conductivity_over_relaxation_time_1e18_per_ohm_m_s": {"300 K": [0.74, 2.5, null, null], "600 K": [1.7, 2.6, null, null], "900 K": [3.1, 3.6, null, null]}, "conductivity_over_relaxation_time_by_axis_1e18_per_ohm_m_s": {"a": {"300 K": [0.87, 2.7, null, null], "600 K": [1.9, 2.8, null, null], "900 K": [3.3, 3.8, null, null]}, "c": {"300 K": [0.47, 2.2, null, null], "600 K": [1.3, 2.3, null, null], "900 K": [2.6, 3.2, null, null]}}, "undoped_seebeck_coefficient_microvolt_per_K": {"300 K": -41, "600 K": -53, "900 K": -58}, "undoped_seebeck_coefficient_with_scattering_by_density_of_states_microvolt_per_K": {"300 K": -80, "600 K": -57, "900 K": -50}, "undoped_seebeck_coefficient_by_axis_microvolt_per_K": {"a": {"300 K": -31, "600 K": -36, "900 K": -40}, "c": {"300 K": null, "600 K": -103, "900 K": -105}}, "undoped_conductivity_over_relaxation_time_1e18_per_ohm_m_s": {"300 K": 0.63, "600 K": 1.6, "900 K": 3.0}, "undoped_conductivity_over_relaxation_time_by_axis_1e18_per_ohm_m_s": {"a": {"300 K": 0.76, "600 K": 1.9, "900 K": 3.3}, "c": {"300 K": 0.38, "600 K": 1.2, "900 K": 2.5}}, "undoped_carriers_of_each_sign_per_cm3": {"300 K": 1.3e+18, "600 K": 5.1e+18, "900 K": 1.2e+19}, "fermi_level_above_the_conduction_band_bottom_eV": {"300 K": [0.06, 0.19, null, null], "600 K": [0.11, 0.18, null, null], "900 K": [0.17, 0.21, null, null]}, "conductivity_mass_in_electron_masses": {"300 K": [0.073, 0.11, null, null], "600 K": [0.1, 0.12, null, null], "900 K": [0.13, 0.14, null, null]}, "seebeck_mass_in_electron_masses": {"300 K": [0.061, 0.081, null, null], "600 K": [0.076, 0.086, null, null], "900 K": [0.095, 0.1, null, null]}, "highest_power_factor_over_relaxation_time_1e10_W_per_m_K2_s": {"300 K": null, "600 K": 2.3, "900 K": 4.6}, "doping_at_that_power_factor_per_cm3": {"300 K": null, "600 K": 3e+19, "900 K": 8e+19}, "seebeck_coefficient_at_that_power_factor_microvolt_per_K": {"300 K": null, "600 K": -69, "900 K": -66}, "gap_of_these_bands_eV": 0.0}, "structure": {"cell": {"a": 5.397, "c": 9.601}, "sites": [["Na", "2b", 0, 0, 0.25], ["Na", "4f", "1/3", "2/3", 0.5832], ["Bi", "2c", "1/3", "2/3", 0.25]], "relaxed_in": "r²SCAN+rVV10", "starting_structure": "a measured one from the Crystallography Open Database"}, "ground_state": {"method": "r²SCAN+rVV10", "program": "dft", "energy_above_hull_meV_per_atom": 0, "magnetic_order": "none"}, "notes_on_the_results": {"notes": ["The undoped crystal's own electrons and holes change the coefficient by 10 μV/K or more up to 10¹⁸ per cm³ at 300 K, up to 10¹⁹ at 600 K and up to 10¹⁹ at 900 K, and the second set's often at heavier doping and lower temperature too. Those values hang on the gap, and on giving electrons and holes the same relaxation time. r²SCAN can close a real gap. HSE06 gives these bands no gap.", "The bands have next to no gap or overlap, against a gap of 0.31 eV without spin–orbit coupling. A narrow gap or an overlap can change much with the method, and these results with it.", "Within 0.3 eV of their bottom, the conduction bands have minima at Γ (one valley).", "The sums count the calculated bands' states within 1.2 eV of the band edges, with BoltzTraP2's limit on the Fermi function's argument (fd._FD_XMAX) set to 60. For the second set, our script finds the mean squared velocity at each energy in bins of 0.005 meV, on up to eight randomly shifted k-meshes.", "BoltzTraP2 interpolated the bands from 130 k-points that symmetry leaves distinct, and misses further points near the edges by about 2 meV. The crystal's lattice planes lie up to 9.6 Å apart, so each k-point near a band edge was put on a line of 16 across the zone, at right angles to those planes. As a check, the sums were repeated with lines of half as many, and with a Fourier series that is smoother from one line to the next, and on a coarser mesh of the interpolated bands, each time with other random shifts. That changes the given tables of Seebeck coefficients and conductivities by 5% or less, with a coefficient's size taken as at least 86 μV/K and at most 500. Any that it changes by over 5%, or doesn't give, is null, as is an axis's coefficient wherever its conductivity is. So is any mass or power factor that rests on one, or itself changes by over 10%, or whose best doping isn't settled.", "A Seebeck coefficient is also null where the Fermi level would lie over 0.5 eV beyond the gap, which wasn't calculated.", "The highest power factor is sought among the dopings of 10¹⁷ to 10²¹ per cm³ that give the coefficient the carriers' own sign, and leave the Fermi level within 0.5 eV of the gap. At 900 K it is still rising at one of those limits. At 600 and 900 K its coefficient is under 100 μV/K in size, so the carriers' own conduction of heat would leave a poor thermoelectric."]}, "run_times": {"this_property": ["r²SCAN single point, 2 runs (8 atoms): 7 s (196 k-points) and 10 s (75 k-points) on 4 vCPUs (AMD EPYC).", "r²SCAN single point with band energies, 2 runs (8 atoms, 144 k-points): 6 s (bands at 3 k-points) and 11 s (bands at 64 k-points) on 4 vCPUs (AMD EPYC).", "r²SCAN+SOC single point with band energies, 3 runs (8 atoms, 81 k-points): from 7 s (bands at 13 k-points) to 10 s (bands at 38 k-points) on 16 vCPUs (AMD EPYC), summing to 26 s.", "r²SCAN+SOC single point with band energies (8 atoms, 81 k-points, bands at 6 k-points): 13 s on 4 vCPUs (AMD EPYC).", "r²SCAN+SOC single point with band energies (8 atoms, 81 k-points, bands at 79 k-points): 75 s on 4 vCPUs (Intel Xeon).", "BoltzTraP2, band interpolation and Boltzmann transport, 4 runs (8 atoms, 6 bands): from 11 s to 28 s (both of those: 130 irreducible k-points) on 4 vCPUs (AMD EPYC), summing to 70 s.", "BoltzTraP2, band interpolation and search for valleys (8 atoms, 6 bands, 57 irreducible k-points): 5 s on 4 vCPUs (AMD EPYC).", "Together these used 20 vCPU-minutes."]}}